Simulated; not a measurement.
{"formula": "Hg3VTe2F6", "space_group": "C2/m", "property": "relaxed structure and formation energy", "method": {"name": "r²SCAN+U (U = 1 eV on V)", "program": "dft", "known_error": "On oxides and halides with a U in our tests, it missed measured formation enthalpies by 0.03 eV per atom and volumes by 1% on average. Its competing phases and elements may have used any of our builds. Put on one zero, their energies agreed within 0.13 meV per atom in nine of ten, but about one magnetic run in fifty ended in another state."}, "notes": ["A learned potential took the relaxation's first steps, and DFT finished it. No distortion of lower symmetry was looked for, except any that an order of spins or orbitals brings, so the crystal may be unstable against one.", "The values with spin–orbit coupling rest on a further run, with no atom moved and the spins started along c. All the others leave it out.", "The hull is built from a list of measured and predicted phases of these elements, in the same method. Most of those were relaxed by a learned potential and then loosely by DFT, which in a few left the potential's cell as it was.", "The energies of the metals with a U, and of O₂, F₂ and Cl₂, each have a shift that is fitted to measured formation enthalpies.", "In our tests on fluorides of Cr and Co, the method favoured the metal's higher valence by about 0.2 eV per metal atom, which bears on the energy above the hull.", "A label such as Hg1 counts that element's sites, in the structure's order.", "Our list of phases has no other structure of this formula, so none was compared.", "In our tests on five chlorides and bromides, the gap in r²SCAN with a U was up to 1.5 eV too narrow. We have tested no fluoride, whose gap may be several eV too narrow.", "r²SCAN+U can choose the wrong magnetic order, or give one to a crystal that really has none.", "A U can give moments to a compound with one d electron that really has none, as it does the metal SrVO₃, and VO₂, whose ions really pair."], "caution": "Some of these results are doubtful; see the notes after them.", "values": {"formation_energy_eV_per_atom": -1.837, "energy_above_hull_meV_per_atom": 0, "band_gap_eV": 1.35, "gap_is_direct": false, "least_direct_gap_eV": 1.4, "density_g_per_cm3": 6.91, "volume_Å3_per_atom": 20.47, "magnetic_order": "ferromagnetic", "kind_of_order_is_decided_in_this_method": false, "net_moment_μB_per_formula_unit": 1.0, "formation_energy_with_spin_orbit_eV_per_atom": -1.835, "band_gap_with_spin_orbit_eV": 1.34, "dimensions_of_bonding": 3, "is_polar": false, "nearest_neighbours_Å": {"V–F": 1.85, "Hg–Te": 2.66}, "neighbours": {"Hg1": "2 Te at 2.66 Å (180° apart)", "Hg2": "2 Te at 2.68 Å and 2 F at 2.71 Å [HgTe₂F₂, flat, with angles of 84, 96 and 180°; 2 more F at 2.89 Å]", "V": "6 F (4 at 1.85 and 2 at 1.88 Å) [VF₆ octahedron, angles 87 to 93°]", "Te": "3 Hg (1 at 2.66 and 2 at 2.68 Å)", "F1": "1 V at 1.88 Å and 2 Hg at 2.71 Å", "F2": "1 V at 1.85 Å"}, "shortest_distances_of_other_pairs_Å": {"Hg–Hg": 3.57, "Hg–V": 3.81}, "lowest_mixture_of_other_formulas": [{"formula": "VF3", "space_group": "R-3c", "share_of_atoms": 0.333, "formation_energy_eV_per_atom": -3.192}, {"formula": "HgTe", "space_group": "F-43m", "share_of_atoms": 0.267, "formation_energy_eV_per_atom": -0.2, "structure_is_from": "the Materials Project"}, {"formula": "HgF", "space_group": "I4/mmm", "share_of_atoms": 0.233, "formation_energy_eV_per_atom": -1.368, "structure_is_from": "the Materials Project"}, {"formula": "TeF4", "space_group": "P2_12_12_1", "share_of_atoms": 0.167, "formation_energy_eV_per_atom": -2.248, "structure_is_from": "the Materials Project"}], "energy_above_that_mixture_meV_per_atom": -26}, "structure": {"cell": {"a": 13.474, "b": 7.144, "c": 5.197, "beta": 100.92}, "sites": [["Hg", "2a", 0, 0, 0], ["Hg", "4f", 0.25, 0.25, 0.5], ["V", "2d", 0, 0.5, 0.5], ["Te", "4i", 0.2012, 0, 0.1134], ["F", "4i", 0.3963, 0, 0.6953], ["F", "8j", 0.0677, 0.312, 0.7059]], "relaxed_in": "r²SCAN+U (U = 1 eV on V)", "before_relaxation": {"source": "a calculated one from the Alexandria database", "space_group": "C2/m", "cell": {"a": 13.867, "b": 7.201, "c": 5.436, "beta": 103.96}, "sites": [["Hg", "2a", 0, 0, 0], ["Hg", "4f", 0.25, 0.25, 0.5], ["V", "2d", 0, 0.5, 0.5], ["Te", "4i", 0.2004, 0, 0.1184], ["F", "4i", 0.3999, 0, 0.6881], ["F", "8j", 0.0705, 0.3102, 0.7055]]}}, "notes_on_the_results": {"notes": ["The lowest orders that were compared lie within 1 meV per magnetic atom of each other, so in this method the crystal would order only below about 10 K, if at all, unless other pairs of spins couple more strongly.", "Through its 2 Te, Hg1 shares corners with 4 Hg (Hg–Te–Hg 105°). Through its 2 Te and 2 F, Hg2 shares edges with 2 Hg, and corners with 2 Hg (Hg–Te–Hg 105°) and 2 V. Through its 6 F, V shares corners with 4 Hg.", "The formation energy is relative to solid Hg, V's fitted energy, trigonal Te and F₂'s fitted energy.", "The magnetic order is undecided, since the lowest states are too close to rank with confidence.", "The gap depends on the order: in r²SCAN+U and on the same k-points, another state, with opposed spins and no net moment, has a gap that is 0.08 eV wider.", "Occupations of the d shells' natural orbitals, out of 1 for each spin, with U = 1 eV on V: V, majority 0.98, 0.30, 0.28, 0.19, 0.18 and minority 0.27, 0.26, 0.16 × 2, 0.12.", "The electrons with a U may settle in several states, and this is the lowest that a search found in this cell.", "The band gap is indirect, from Γ to a point near k = (0.27, 0.41, −0.45). Both edges of the gap belong to the majority spin. The least direct gap within one spin lies at a point near k = (0, 0.41, 0.5). Here k is in the reciprocal axes of the conventional cell."]}, "run_times": {"relaxation_and_ground_state": ["The learned potential PET-OMat, first guess at the structure, which DFT may not use (12 atoms): 11 s on 4 vCPUs (AMD EPYC).", "r²SCAN+U single point, 13 runs: from 13 s (12 atoms, 24 k-points, spin-polarised, light settings) to 55 s (24 atoms, 16 k-points, spin-polarised, light settings) on 4 vCPUs (Intel Xeon), summing to 5.4 min.", "r²SCAN+U single point, 2 runs (24 atoms, spin-polarised, light settings): 15 s (16 k-points) and 18 s (24 k-points) on 16 vCPUs (Intel Xeon).", "r²SCAN+U search for the lowest filling of the orbitals, 2 runs (12 atoms, 12 k-points, spin-polarised, light settings): 23 to 98 s each on 4 vCPUs (Intel Xeon).", "r²SCAN+U relaxation, 4 runs (spin-polarised): from 21 s (24 atoms, 96 k-points, 2 steps) to 30 s (12 atoms, 192 k-points, 2 steps) on 16 vCPUs, summing to 1.7 min.", "r²SCAN+U single point with band energies, 4 runs (12 atoms, 192 k-points, spin-polarised): from 8 s (bands at 15 k-points) to 51 s (bands at 43 k-points) on 16 vCPUs, summing to 1.8 min.", "r²SCAN+U single point with band energies (12 atoms, 30 k-points, bands at 19 k-points, spin-polarised): 24 s on 4 vCPUs (Intel Xeon).", "r²SCAN+U+SOC single point with band energies (12 atoms, 30 k-points, bands at 19 k-points): 11 s on 16 vCPUs (AMD EPYC).", "Together these used 99 vCPU-minutes."]}}